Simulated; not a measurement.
{"formula": "Ca8MgCu2", "space_group": "C2/m", "property": "Bader charges", "method": {"name": "r²SCAN, with Bader's analysis of the density", "program": "our DFT code", "known_error": "In our tests on over 100 crystals, our DFT code's and VASP's mean charges of an element differed by 0.01 e in the median, and by about 0.3 e at most, in perchlorates, where our DFT code's match a calculation with all the electrons."}, "notes": ["A Bader charge is not an oxidation state: in a salt it's usually smaller, and in an alloy it also counts how the atoms share the space.", "Our own script averages the atoms' charges, and gives any maximum of the density on a bond between two like atoms of a non-metal or metalloid to those atoms.", "Electrons between the atoms, as in an electride, count as an atom's unless the density has a maximum there."], "structure": {"cell": {"a": 9.388, "b": 13.734, "c": 5.86, "beta": 104.09}, "sites": [["Ca", "4g", 0, 0.2483, 0], ["Ca", "4i", 0.3823, 0, 0.2], ["Ca", "8j", 0.1954, 0.1316, 0.5852], ["Mg", "2a", 0, 0, 0], ["Cu", "4h", 0, 0.3159, 0.5]], "relaxed_in": "r²SCAN", "starting_structure": "a calculated one from the Alexandria database"}, "values": {"mean_charges_e": {"Ca": 1.08, "Mg": -2.59, "Cu": -3.02}, "mean_basin_volumes_Å3": {"Ca": 21.6, "Mg": 73.9, "Cu": 60.0}}, "ground_state": {"method": "r²SCAN", "program": "our DFT code", "energy_above_hull_meV_per_atom": 67, "magnetic_order": "none"}, "run_times": {"this_property": ["Our DFT code, r²SCAN single point with Bader charges (11 atoms, 288 k-points): 21 s on 16 vCPUs (AMD EPYC)."]}}